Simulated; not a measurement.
{"formula": "Gd(SH)S", "space_group": "P2_1/m", "property": "refractive index and optical absorption", "method": {"name": "r²SCAN by independent particles, moved to HSE06's gap, without excitons, local fields, phonons or spin–orbit coupling", "program": "dft", "known_error": "We have no test on magnets, and in our tests on 54 other crystals with direct gaps over 1.2 eV, it missed the refractive index measured below the gap by 3% on average."}, "notes": ["In a magnet one shift for all transitions is crude, and those within an ion's own shell, which colour many such crystals, are missing. r²SCAN misplaces the f levels of Gd, so the transitions from or to them are unreliable.", "The onsets share the error of HSE06's gap. In our tests on 150 semiconductors to which it gave 1 to 4 eV, HSE06 missed the measured gap by 0.3 eV on average, and was up to about 1 eV too narrow in ionic ones.", "The remaining notes are on the crystal's structure and ground state.", "The gap in r²SCAN is typically 20 to 30% too narrow, by our tests.", "r²SCAN can choose the wrong magnetic order, or give one to a crystal that really has none."], "values": {"refractive_index_at_long_wavelengths": 2.31, "electronic_permittivity": 5.35, "refractive_index_at_589_nm": 2.43, "refractive_index_at_589_nm_by_polarisation": {"nearly perpendicular to the ab plane": 2.38, "along b": 2.42, "at 3° from a": 2.49}, "birefringence_at_long_wavelengths": 0.094, "birefringence_at_589_nm": 0.117, "abbe_number": 15, "onset_of_direct_absorption_at_1_per_μm_eV": 3.41, "onset_above_band_gap_eV": 0.32, "onset_of_direct_absorption_at_10_per_μm_eV": 3.72, "direct_absorption_at_589_nm_per_μm": 0, "efficiency_of_an_ideal_solar_cell_0.5_μm_thick_by_direct_absorption_percent": 1.9}, "structure": {"cell": {"a": 5.419, "b": 4.239, "c": 7.278, "beta": 109.23}, "sites": [["Gd", "2e", 0.1698, 0.25, 0.3178], ["H", "2e", 0.506, 0.25, 0.9236], ["S", "2e", 0.7218, 0.25, 0.4265], ["S", "2e", 0.7597, 0.25, 0.9392]], "relaxed_in": "r²SCAN", "starting_structure": "a calculated one, made by putting other elements into a structure from the Materials Project or the Crystallography Open Database and relaxing it with the learned potential PET-OMat"}, "ground_state": {"method": "r²SCAN", "program": "dft", "energy_above_hull_meV_per_atom": 0, "magnetic_order": "antiferromagnetic"}, "notes_on_the_results": {"notes": ["Every transition is moved up by 0.63 eV, which makes the least direct gap 3.09 eV, as in HSE06. That is also its band gap.", "The transition across r²SCAN's least direct gap is forbidden or nearly so: its Kane energy 2|p|²/m is under 0.01 eV. The first transition at that point whose mean Kane energy is 1 eV or more lies 1.77 eV higher.", "Direct absorption that is under 1 per μm, but can still matter in a thick piece, begins at the least direct gap of 3.09 eV.", "Some polarisation reaches 1 per μm at 3.33 eV, and at 3.53 eV all of them do, a spread of 0.20 eV. The first polarisation lies nearly perpendicular to the ac plane and the last at 14° from c, 87° apart.", "Up to 10 eV, the mean ε₂, smoothed by 0.1 eV, has peaks of 4.0 at 4.1 eV and 7.4 at 7.2 eV.", "Sunlight (AM1.5G) offers 1.4 mA/cm² above the band gap of 3.09 eV, of which a film 500 nm thick on a mirror, with no reflection at its front, absorbs 0.7. With only the radiative loss of a perfect absorber with that gap, a film's efficiency would be 1.9%."]}, "run_times": {"this_property": ["HSE06 single point with band energies (16 atoms, 3×3×3 k-mesh, bands at 8 k-points, spin-polarised): 34 s on 16 vCPUs (AMD EPYC).", "r²SCAN single point with independent-particle optics (16 atoms, 120 k-points, 60-point k-mesh for the optics, 172 bands, k·p interpolation between the k-points, spin-polarised): 67 s on 16 vCPUs (AMD EPYC).", "r²SCAN single point with independent-particle optics (16 atoms, 120 k-points, 1 k-point for the optics, 74 empty bands, spin-polarised): 38 s on 16 vCPUs (AMD EPYC).", "Together these used 37 vCPU-minutes."]}}